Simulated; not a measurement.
{"formula": "AgHgGaBr4", "space_group": "I-4", "property": "band gap", "method": {"name": "HSE06, without phonons or spin–orbit coupling, but for the values that name the coupling", "program": "dft", "known_error": "In our tests on 80 compounds of Cu or Ag, HSE06 missed the measured gap by 0.35 eV on average, and was usually too narrow."}, "notes": ["HSE06's band edges were sought on its k-mesh, at points where the ground state's bands lie at or near their edges, and where its own levels pointed to a narrower gap. So a place that symmetry doesn't fix is usually taken from those bands, and is only rough.", "The change that spin–orbit coupling makes to the gap is from HSE06 made self-consistent with it.", "Coordinates of k are in the reciprocal axes of the conventional cell."], "values": {"band_gap_eV": 2.36, "gap_type": "indirect", "valence_top_at": "zone-boundary point k = (1, 0, 0)", "conduction_bottom_at": "near k = (0.04, 0.19, 0.34)", "least_direct_gap_eV": 2.87, "least_direct_gap_at": "zone-boundary point k = (1, 0, 0)", "band_gap_with_spin_orbit_eV": 2.31, "least_direct_gap_with_spin_orbit_eV": 2.81}, "structure": {"cell": {"a": 8.484, "c": 5.656}, "sites": [["Ag", "2a", 0, 0, 0], ["Hg", "2b", 0, 0, 0.5], ["Ga", "2c", 0, 0.5, 0.25], ["Br", "8g", 0.1198, 0.3106, 0.0071]], "relaxed_in": "r²SCAN+rVV10", "starting_structure": "a calculated one from the Alexandria database"}, "ground_state": {"method": "r²SCAN+rVV10", "program": "dft", "energy_above_hull_meV_per_atom": 38, "band_gap_eV": 1.92, "band_gap_with_spin_orbit_eV": 1.87, "magnetic_order": "none"}, "run_times": {"this_property": ["HSE06 single point with band energies, 2 runs (7 atoms): 13 s (3×3×3 k-mesh, bands at 2 k-points) and 14 s (45 k-points, bands at 5 k-points) on 16 vCPUs (Intel Xeon).", "HSE06+SOC single point with band energies (7 atoms, 3×3×3 k-mesh, bands at 2 k-points): 55 s on 16 vCPUs (Intel Xeon).", "Together these used 22 vCPU-minutes."]}}